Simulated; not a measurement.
{"formula": "Ni9GaGe2", "space_group": "P4/mmm", "property": "magnetic moments under pressure", "method": {"name": "r²SCAN, from cells of slightly less and more volume with the shape and atoms relaxed, at 0 K", "program": "dft", "known_error": "In our tests of r²SCAN on three strongly magnetic metals, the net moment's fall with pressure was within 12% of the measured one in two of them, but three times too small in YFe₂, and in 29 crystals whose d ln m/d ln V was 1 or more, another meta-GGA found no magnetic order in half, and typically differed by a factor of two in the rest."}, "caution": "The crystal's structure or ground state is in some doubt; see the notes after the results.", "structure": {"cell": {"a": 3.535, "c": 10.606}, "sites": [["Ni", "1a", 0, 0, 0], ["Ni", "2e", 0, 0.5, 0.5], ["Ni", "2g", 0, 0, 0.3343], ["Ni", "4i", 0, 0.5, 0.1673], ["Ga", "1c", 0.5, 0.5, 0], ["Ge", "2h", 0.5, 0.5, 0.3321]], "relaxed_in": "r²SCAN", "starting_structure": "a calculated one from the Alexandria database"}, "values": {"log_moment_slope_with_log_volume": 1.16, "hydrostatic_bulk_modulus_GPa": 211}, "ground_state": {"method": "r²SCAN", "program": "dft", "energy_above_hull_meV_per_atom": 0, "magnetic_order": "ferromagnetic", "kind_of_order_is_decided_in_this_method": false}, "notes_on_the_results": {"notes": ["With 2% less and more volume (steps of 0.02 in ln V), and the shape and atoms relaxed, in the same magnetic order, the pressure changes by +4.42 and −4.01 GPa, which is a bulk modulus of 211 GPa. Each 1% of volume changes a by 0.33% and c by 0.33%.", "The integral of the spin density's size, which is 0.19 μB per atom, changes by −2.33% when squeezed and by +2.32% when stretched, so d ln m/d ln V is 1.16. The net moment changes by −0.021 and +0.021 μB per formula unit.", "The remaining notes are on the crystal's structure and ground state.", "The magnetic order is undecided, since the lowest states are too close to rank with confidence. DFT often gives a metal weak moments that the real one lacks, so this one's may not be real."]}, "run_times": {"this_property": ["r²SCAN relaxation in a fixed cell, 7 runs (12 atoms, 726 k-points, spin-polarised): from 24 s (2 steps) to 46 s (3 steps) on 16 vCPUs, summing to 3.9 min."]}}